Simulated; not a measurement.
{"material": "amorphous Zn₅₅Si₁₉In₁₇W₉ oxide", "family": "amorphous oxide semiconductors", "design": {"base": "Zn", "second": "In", "second_percent": 17, "third": "W", "third_percent": 9, "fourth": "Si", "fourth_percent": 19}, "nominal_atomic_percent": {"In": 6.92, "O": 59.27, "Si": 7.74, "W": 3.67, "Zn": 22.4}, "method": "The learned potential PET-MAD-S 1.6 cooled 6 melts of about 100 atoms (starting temperature 2600 to 3600 K) at 57 to 80 K/ps, with its pressure corrected to DFT's, to 45% of their starting temperature, and then to 300 K in a few ps. r²SCAN+rVV10 then relaxed each glass's atoms and volume at 0 K. Springs kept the hot anions from pairing. So fast a quench leaves more disorder than a real glass has, and the composition may really crystallise or unmix. VASP then calculated the cells in r²SCAN+rVV10 at one k-point, without spin. A cell counts as relaxed if no force is over 0.15 eV/Å. A learned potential proposes how the ions follow a strain or a field, and directions in which it slides are pinned. That can leave one cell's modulus a fifth too high. The moduli are Voigt's averages, an upper bound. Neighbours are counted within 1.32 times the cation's usual distance to its three nearest anions, and their means are over the cations. The mean bond length averages each kind of bond's median. The formation energy is from the elements' crystals and molecules, whose runs had their own cutoff and k-meshes, with no correction. The electrons' responses are plain r²SCAN's. ε∞ is from our DFT code, by perturbation theory on a 3×3×3 mesh, with the cells as VASP had relaxed them. The ions' part of κ is VASP's, with Born charges from a finite field at one k-point. The spectrum is VASP's, of independent electrons on a 3×3×3 mesh, with the empty bands raised by HSE06's shift. Tauc's line is fitted where α is 30,000 to 200,000 per cm, and no gap is given where it ends well below the cells' lowest transitions. The index is at 633 nm, from our DFT code's ε∞, with that spectrum's dispersion.", "check_against_measurements": {"summary": "Against measurements on dense films and bulk glasses of oxides and oxynitrides, this method's mean error, and its root-mean-square error in a change, were: density 1% low and 5% (45 cases); Young's modulus 18% low and 21% (29 cases); index 1% high and 3% (34 cases); dielectric constant κ 3% low and 37% (76 cases); Tauc gap 13% low and 23% (31 cases, and 1 with no value). Over amorphous materials of all sorts, they were 1% high and 2% for 50 bond lengths, and 1% high and 13% for 53 coordination numbers. No formation energy or thermal conductivity was compared. Those cases had ε∞ from VASP's finite field at one k-point, so the index and κ with our DFT code's ε∞ haven't been compared with measurements.", "properties": {"density": {"bar": "met", "least_change_taken_as_resolved": "12%"}, "Young's modulus": {"bar": "missed, with an error in a change of 21% (23% among films), against a bar of 11% and 64% for predicting no change", "least_change_taken_as_resolved": "26%"}, "refractive index": {"bar": "missed, with an error in a change of 4.1% among films, against a bar of 3.5% and 19% for predicting no change", "least_change_taken_as_resolved": "7%"}, "dielectric constant κ": {"bar": "missed, with an error in a change of 37% (45% among films), against a bar of 15% and 90% for predicting no change", "least_change_taken_as_resolved": "57%"}, "mean bond length": {"bar": "missed, with an error in a change of 2.7% among films, against a bar of 2% and 22% for predicting no change", "least_change_taken_as_resolved": "4%"}, "mean coordination number": {"bar": "missed, with an error in a change of 13% (15% among films), against a bar of 10% and 69% for predicting no change", "least_change_taken_as_resolved": "17%"}}}, "density_g_per_cm3": {"mean": 5.46, "standard_error": 0.053, "cells": 6}, "youngs_modulus_gpa": {"mean": 80.176, "standard_error": 2.786, "cells": 6}, "refractive_index": {"mean": 1.95, "standard_error": 0.018, "cells": 4}, "static_dielectric_constant": {"mean": 13.024, "standard_error": 0.859, "cells": 4}, "tauc_gap_ev": {"mean": 3.528, "standard_error": 0.067, "cells": 4}, "mean_coordination": {"mean": 4.607, "standard_error": 0.034, "cells": 6}, "mean_bond_length_angstrom": {"mean": 1.954, "standard_error": 0.005, "cells": 6}, "formation_energy_ev_per_atom": {"mean": -2.034, "standard_error": 0.007, "cells": 6}, "reuss_lower_bound_on_youngs_modulus_gpa": 69.614, "neighbours": {"In": {"O": {"number": 5.571, "median_distance_angstrom": 2.15}}, "O": {"In": {"number": 0.659, "median_distance_angstrom": 2.15}, "Si": {"number": 0.518, "median_distance_angstrom": 1.634}, "W": {"number": 0.318, "median_distance_angstrom": 1.856}, "Zn": {"number": 1.67, "median_distance_angstrom": 1.995}}, "Si": {"O": {"number": 4.0, "median_distance_angstrom": 1.634}}, "W": {"O": {"number": 5.136, "median_distance_angstrom": 1.856}}, "Zn": {"O": {"number": 4.425, "median_distance_angstrom": 1.995}}}, "spectrum": {"note": "Near and below the gap it includes the defect states that so fast a quench leaves.", "photon_energy_ev": [2.5, 3.0, 3.5, 4.0, 4.5, 5.0, 5.5, 6.0, 6.5], "epsilon_2": [0.0, 0.0, 0.018, 0.201, 0.551, 1.14, 1.686, 2.136, 2.304]}, "notes_on_the_results": {"remarks": ["HSE06's highest filled and lowest empty levels at Γ, which may be a defect's, lie 3.66, 3.35, 3.60, 3.42 eV apart in the cells. It puts the six levels on each side of the gap 1.20 eV further apart, on average, than r²SCAN does.", "Tauc's line is fitted to the cells' mean r²SCAN spectrum of independent electrons, raised by that much, where α is 30,000 to 200,000 cm⁻¹. α first reaches 10,000 cm⁻¹ at 3.85 eV and 100,000 cm⁻¹ at 4.80 eV.", "The cells' own indices are 1.901, 1.947, 1.972, 1.980, and those cells' mean density is 5.466 g/cm³."]}, "run_times": ["r²SCAN response to a field in our DFT code, 4 runs (96 to 102 atoms): 29 to 36 s each on one H100."]}